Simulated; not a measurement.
{"material": "amorphous Ba₀.₆Al₀.₄O₀.₇₃N₀.₃₁ on GaN", "family": "amorphous insulators on GaN and silicon carbide", "design": {"channel": "GaN", "host": "Ba", "guest": "Al", "share": 0.4, "nitrogen": 0.3}, "what": "one cell of amorphous Ba₀.₆Al₀.₄O₀.₇₃N₀.₃₁", "formula": "Al20Ba30N16O36", "method": "Quenched from the melt with the learned potential PET-MAD, which also gave the vibrations, and relaxed with its cell in r²SCAN (our DFT code). The gap with vibrations is from one snapshot, so its difference from the gap at rest is noisy. A gap is at Γ. It passes over one filled level for every 20 anions, and up to as many empty ones that are spread over fewer than ten atoms. The optical permittivity is from r²SCAN in VASP.", "check_against_measurements": {"summary": "Barriers for holes were compared with 18 photoemission values from three groups, mostly of simple oxides on GaN. A change of insulator within one group's values was 0.63 eV off, against 1.03 eV for predicting no change, but among the metal oxides alone it was hardly better than predicting no change. Barriers for electrons failed the same check (1.6 eV off, no better than no change), and oxynitrides, the interface's own dipole and the other properties are unchecked.", "properties": {"barrier for holes": {"bar": "missed, with an error in a change of 0.63 eV, where 0.5 was allowed and predicting no change gives 1.03", "least_change_taken_as_resolved": "0.65 eV"}}, "failed": {"barrier for electrons": "an error in a change of 1.63 eV, against a bar of 0.50 and 1.60 for predicting no change"}}, "known_limit": "Against 12 measured cases on GaN and SiC, ten of this method's conduction edges were within about 0.8 eV, as often high as low. MgO's was about 3 eV too low, and that of an oxide of Al and Ti 1.5 eV too high. So a change in the barrier for electrons between insulators was no better than predicting none.", "caveats": ["By our own rule, a cell is partly crystallised if its cations' strongest Bragg peak is over half a perfect crystal's. Glassy ones have 0.15 to 0.4 of it, and some lie between.", "The hybrid's gaps of these glasses can miss those of real films by about 2 eV either way. Silica's is 9.9 eV against a measured 8.9 (Afanas'ev and Stesmans, 2000), and MgO's barriers on GaN are 2.3 eV for holes and 0.1 for electrons, against a measured 1.2 and 2.8 (Supardan and colleagues, 2019)."], "quench_ps": 13.8, "partly_crystallised": false, "gap_ev": {"r2scan": 1.687, "hse06": 2.396, "dielectric_dependent_pbe0": 3.241, "dielectric_dependent_pbe0_with_vibrations": 3.161}, "cations": {"Al": {"anions_around": 3.95, "median_bond_angstrom": 1.821}, "Ba": {"anions_around": 4.867, "median_bond_angstrom": 2.714}}, "largest_force_left_ev_angstrom": 0.058, "structure_from_learned_potential": {"lattice_angstrom": [[12.627, 0.0, 0.0], [0.0, 12.627, 0.0], [0.0, 0.0, 12.627]], "sites_fractional": [["O", 0.5932, 0.4448, 0.1682], ["Al", 0.6602, 0.3199, 0.1432], ["Al", 0.4119, 0.1748, 0.0838], ["Al", 0.847, 0.4009, 0.3077], ["Ba", 0.7187, 0.7242, 0.3342], ["O", 0.575, 0.5971, 0.954], ["Ba", 0.7481, 0.8695, 0.0278], ["Al", 0.9824, 0.12, 0.4277], ["Al", 0.167, 0.7326, 0.7774], ["Ba", 0.4397, 0.9167, 0.9928], ["O", 0.7119, 0.0409, 0.1085], ["N", 0.9396, 0.3925, 0.1969], ["Al", 0.1891, 0.5803, 0.6479], ["Ba", 0.9202, 0.3709, 0.9738], ["Ba", 0.0801, 0.9961, 0.62], ["O", 0.5346, 0.0508, 0.5013], ["O", 0.7734, 0.7391, 0.7139], ["O", 0.1748, 0.8664, 0.741], ["Al", 0.894, 0.1955, 0.695], ["O", 0.0759, 0.6497, 0.701], ["Ba", 0.8582, 0.1641, 0.1738], ["Al", 0.7472, 0.7699, 0.5802], ["O", 0.1305, 0.3475, 0.4993], ["O", 0.9239, 0.3229, 0.747], ["N", 0.3026, 0.0784, 0.7232], ["Ba", 0.083, 0.7927, 0.4237], ["O", 0.6766, 0.4418, 0.5985], ["Ba", 0.6058, 0.0844, 0.2646], ["O", 0.6486, 0.875, 0.5902], ["Al", 0.7013, 0.598, 0.0094], ["N", 0.1806, 0.374, 0.2599], ["Ba", 0.3973, 0.8968, 0.3001], ["Ba", 0.4202, 0.414, 0.6408], ["N", 0.7509, 0.0252, 0.4177], ["Ba", 0.0527, 0.0195, 0.9273], ["N", 0.7408, 0.2889, 0.0295], ["N", 0.0437, 0.2232, 0.3465], ["Al", 0.2911, 0.9386, 0.7753], ["Ba", 0.3706, 0.7425, 0.5656], ["Ba", 0.5734, 0.7115, 0.7754], ["N", 0.3042, 0.2691, 0.0956], ["Ba", 0.5344, 0.025, 0.7115], ["Ba", 0.7254, 0.2452, 0.4986], ["O", 0.4216, 0.1352, 0.9452], ["Ba", 0.3396, 0.0721, 0.5161], ["O", 0.2102, 0.6171, 0.5174], ["Al", 0.9951, 0.3085, 0.4733], ["O", 0.5788, 0.8718, 0.3665], ["O", 0.5077, 0.3612, 0.7984], ["Al", 0.3032, 0.1164, 0.8667], ["O", 0.2664, 0.9819, 0.9109], ["N", 0.716, 0.3125, 0.2851], ["Ba", 0.1253, 0.2842, 0.709], ["N", 0.8243, 0.5594, 0.9535], ["O", 0.7737, 0.5254, 0.2946], ["O", 0.9701, 0.092, 0.757], ["O", 0.4037, 0.0572, 0.1616], ["N", 0.9007, 0.408, 0.4436], ["N", 0.5534, 0.4961, 0.3971], ["Al", 0.6048, 0.5438, 0.5269], ["N", 0.8579, 0.8082, 0.4945], ["N", 0.9529, 0.1907, 0.5529], ["O", 0.635, 0.9325, 0.8712], ["Ba", 0.8612, 0.5322, 0.5933], ["O", 0.2656, 0.8963, 0.4541], ["Al", 0.6518, 0.4538, 0.3011], ["Ba", 0.802, 0.9529, 0.747], ["Ba", 0.9092, 0.5945, 0.1547], ["Ba", 0.4914, 0.6304, 0.1649], ["N", 0.3272, 0.5215, 0.1078], ["O", 0.5346, 0.2376, 0.126], ["Al", 0.1746, 0.255, 0.0217], ["Ba", 0.644, 0.1419, 0.946], ["O", 0.1951, 0.2008, 0.8946], ["Al", 0.6323, 0.9532, 0.471], ["O", 0.2926, 0.2145, 0.3861], ["Al", 0.2432, 0.4067, 0.1289], ["O", 0.4102, 0.8684, 0.761], ["O", 0.1463, 0.3958, 0.0184], ["Al", 0.8625, 0.9395, 0.4394], ["Ba", 0.9256, 0.6979, 0.8436], ["O", 0.3778, 0.7939, 0.1377], ["Al", 0.1779, 0.2896, 0.3801], ["N", 0.0674, 0.1957, 0.1035], ["Ba", 0.0973, 0.5273, 0.3712], ["O", 0.0682, 0.6894, 0.2537], ["O", 0.6971, 0.6517, 0.5215], ["Ba", 0.2017, 0.0975, 0.2262], ["O", 0.7049, 0.6838, 0.1193], ["Ba", 0.2025, 0.708, 0.1091], ["O", 0.7557, 0.1697, 0.709], ["O", 0.278, 0.6617, 0.7287], ["O", 0.2192, 0.4558, 0.7022], ["Ba", 0.7044, 0.3799, 0.7891], ["Ba", 0.4821, 0.4042, 0.9861], ["Al", 0.0527, 0.306, 0.212], ["N", 0.9986, 0.983, 0.4133], ["O", 0.5044, 0.592, 0.616], ["Ba", 0.2498, 0.5285, 0.8965], ["O", 0.9048, 0.8907, 0.9122], ["O", 0.1441, 0.7039, 0.9106], ["Ba", 0.4177, 0.3606, 0.2894]]}, "structure_after_r2scan": {"lattice_angstrom": [[12.543, -0.327, 0.103], [-0.327, 12.796, 0.233], [0.103, 0.233, 12.281]], "sites_fractional": [["O", 0.6332, 0.466, 0.1354], ["Al", 0.667, 0.3275, 0.1404], ["Al", 0.407, 0.1805, 0.0913], ["Al", 0.8467, 0.3971, 0.3107], ["Ba", 0.6852, 0.7354, 0.3211], ["O", 0.5737, 0.5912, 0.9542], ["Ba", 0.7403, 0.8606, 0.0305], ["Al", 0.9356, 0.1031, 0.4378], ["Al", 0.1644, 0.7437, 0.7669], ["Ba", 0.4583, 0.9285, 0.9879], ["O", 0.6806, 0.0291, 0.0951], ["N", 0.9467, 0.3926, 0.2014], ["Al", 0.1959, 0.587, 0.6469], ["Ba", 0.9231, 0.3757, 0.983], ["Ba", 0.1069, 0.0477, 0.6147], ["O", 0.5858, 0.0871, 0.4954], ["O", 0.7723, 0.7334, 0.6985], ["O", 0.1756, 0.8773, 0.7259], ["Al", 0.8821, 0.1828, 0.7122], ["O", 0.0788, 0.6588, 0.6847], ["Ba", 0.8541, 0.1464, 0.167], ["Al", 0.7366, 0.7754, 0.5666], ["O", 0.1183, 0.3317, 0.515], ["O", 0.9026, 0.311, 0.7617], ["N", 0.3209, 0.0846, 0.7174], ["Ba", 0.0999, 0.7853, 0.4554], ["O", 0.6657, 0.4579, 0.5758], ["Ba", 0.6027, 0.1035, 0.2564], ["O", 0.6761, 0.8986, 0.5812], ["Al", 0.6924, 0.5732, 0.03], ["N", 0.1805, 0.3572, 0.2694], ["Ba", 0.4071, 0.896, 0.2886], ["Ba", 0.4116, 0.3859, 0.6563], ["N", 0.8009, 0.0324, 0.3988], ["Ba", 0.0631, 0.005, 0.9329], ["N", 0.7509, 0.2731, 0.0406], ["N", 0.0253, 0.2097, 0.3595], ["Al", 0.2999, 0.9419, 0.7634], ["Ba", 0.3911, 0.7403, 0.5617], ["Ba", 0.5756, 0.7151, 0.7833], ["N", 0.3063, 0.276, 0.0977], ["Ba", 0.5621, 0.0238, 0.708], ["Ba", 0.7174, 0.2647, 0.5159], ["O", 0.4221, 0.1378, 0.954], ["Ba", 0.3769, 0.0632, 0.5121], ["O", 0.2213, 0.6188, 0.5104], ["Al", 0.9812, 0.2928, 0.4843], ["O", 0.5918, 0.91, 0.3637], ["O", 0.5352, 0.3463, 0.8034], ["Al", 0.3113, 0.1126, 0.8653], ["O", 0.2774, 0.9739, 0.9049], ["N", 0.7042, 0.328, 0.2891], ["Ba", 0.1056, 0.2991, 0.7362], ["N", 0.816, 0.5487, 0.9586], ["O", 0.7875, 0.5305, 0.3101], ["O", 0.976, 0.0954, 0.773], ["O", 0.4009, 0.0709, 0.1839], ["N", 0.8948, 0.3942, 0.4507], ["N", 0.549, 0.5225, 0.3652], ["Al", 0.5781, 0.5488, 0.5125], ["N", 0.8424, 0.7844, 0.4588], ["N", 0.9258, 0.1782, 0.5655], ["O", 0.6348, 0.8979, 0.8606], ["Ba", 0.8425, 0.5633, 0.5272], ["O", 0.2801, 0.8995, 0.4439], ["Al", 0.6581, 0.4689, 0.2899], ["Ba", 0.8204, 0.9404, 0.7475], ["Ba", 0.9114, 0.6065, 0.1588], ["Ba", 0.4787, 0.6224, 0.1609], ["N", 0.3074, 0.5264, 0.1092], ["O", 0.5299, 0.259, 0.128], ["Al", 0.1756, 0.2423, 0.0291], ["Ba", 0.6467, 0.1583, 0.9302], ["O", 0.2008, 0.1862, 0.9011], ["Al", 0.6671, 0.9816, 0.461], ["O", 0.2734, 0.197, 0.413], ["Al", 0.2355, 0.4008, 0.1301], ["O", 0.4142, 0.873, 0.736], ["O", 0.1456, 0.3796, 0.0126], ["Al", 0.8828, 0.9167, 0.424], ["Ba", 0.9199, 0.6889, 0.8389], ["O", 0.3899, 0.7928, 0.1253], ["Al", 0.1637, 0.2739, 0.3954], ["N", 0.0634, 0.1832, 0.1157], ["Ba", 0.1101, 0.5189, 0.3675], ["O", 0.0797, 0.6941, 0.2653], ["O", 0.6432, 0.6779, 0.5212], ["Ba", 0.1666, 0.0702, 0.2692], ["O", 0.7068, 0.6758, 0.1245], ["Ba", 0.2023, 0.7199, 0.1059], ["O", 0.7479, 0.1349, 0.7337], ["O", 0.2776, 0.6743, 0.7289], ["O", 0.2178, 0.4647, 0.7108], ["Ba", 0.7204, 0.4208, 0.7851], ["Ba", 0.4721, 0.4043, 0.9792], ["Al", 0.0466, 0.2937, 0.2224], ["N", 0.0144, 0.9804, 0.4371], ["O", 0.4703, 0.5618, 0.6053], ["Ba", 0.2354, 0.5423, 0.9036], ["O", 0.9079, 0.8737, 0.9221], ["O", 0.131, 0.7114, 0.9041], ["Ba", 0.4054, 0.343, 0.2953]]}, "run_times": ["r²SCAN and HSE06 on the channel's crystal in our DFT code (4 atoms): 11 s on 16 vCPUs (Intel Xeon).", "melt, quench and vibrations of the glass with PET-MAD, 6 runs (102 atoms): 1,482 to 1,594 s each on 4 vCPUs (AMD EPYC).", "r²SCAN relaxation of the glass in our DFT code, 6 runs (102 atoms): 341 to 949 s each on 16 vCPUs (Intel Xeon).", "levels of the glass in our DFT code, once with HSE06 and twice with dielectric-dependent PBE0, 6 runs (102 atoms): 366 to 526 s each on 16 vCPUs (Intel Xeon).", "melt and quench of the insulator on the channel with PET-MAD, 10 runs (288 atoms): 949 to 1,962 s each on 16 vCPUs (AMD EPYC, Intel Xeon).", "r²SCAN relaxation of the stack in our DFT code, 10 runs (378 atoms): 636 to 1,596 s each on 16 vCPUs (Intel Xeon)."]}